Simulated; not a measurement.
{"formula": "CsK2In3Cl6", "space_group": "C2/m", "property": "refractive index and optical absorption", "method": {"name": "r²SCAN+rVV10 by independent particles, moved to HSE06's gap, without excitons, local fields, phonons or spin–orbit coupling", "program": "dft", "known_error": "In our tests on 54 crystals with direct gaps over 1.2 eV, it missed the refractive index measured below the gap by 3% on average, while Abbe numbers were about a quarter too high, and absorption near the edge was often only half the measured."}, "notes": ["The onsets share the error of HSE06's gap. In our tests on 31 oxides and halides of Zn, Cd, Ga, In, Ge, Sn or Sb, HSE06's gap was nearly always narrower than the measured one, by 0.55 eV on average.", "Coordinates of k are in the reciprocal axes of the conventional cell.", "The remaining notes are on the crystal's structure and ground state.", "The gap of a halide in r²SCAN+rVV10 is typically 25 to 35% too narrow, by our tests."], "values": {"refractive_index_at_long_wavelengths": 1.87, "electronic_permittivity": 3.51, "refractive_index_at_589_nm": 1.94, "refractive_index_at_589_nm_by_polarisation": {"at 34° from a": 1.93, "at 30° from c": 1.94, "along b": 1.95}, "birefringence_at_long_wavelengths": 0.02, "birefringence_at_589_nm": 0.023, "abbe_number": 17, "onset_of_direct_absorption_at_1_per_μm_eV": 3.7, "onset_above_band_gap_eV": 0.39, "onset_of_direct_absorption_at_10_per_μm_eV": 4.37, "direct_absorption_at_589_nm_per_μm": 0, "efficiency_of_an_ideal_solar_cell_0.5_μm_thick_by_direct_absorption_percent": 0.5}, "structure": {"cell": {"a": 19.489, "b": 4.563, "c": 8.77, "beta": 94.07}, "sites": [["Cs", "2a", 0, 0, 0], ["K", "4i", 0.3255, 0, 0.6298], ["In", "2c", 0, 0, 0.5], ["In", "4i", 0.3368, 0, 0.1356], ["Cl", "4i", 0.1674, 0, 0.6222], ["Cl", "4i", 0.1958, 0, 0.1329], ["Cl", "4i", 0.4755, 0, 0.7246]], "relaxed_in": "r²SCAN+rVV10", "starting_structure": "a calculated one from the Alexandria database"}, "ground_state": {"method": "r²SCAN+rVV10", "program": "dft", "energy_above_hull_meV_per_atom": 97, "magnetic_order": "none"}, "notes_on_the_results": {"notes": ["Every transition is moved up by 0.58 eV, which makes the least direct gap 3.63 eV, as in HSE06. The band gap in HSE06 is 3.31 eV, and without phonons nothing is absorbed between the two.", "The transition across r²SCAN+rVV10's least direct gap, at the zone-boundary point k = (1, 0, −0.5), is weak: its Kane energy 2|p|²/m is 0.48 eV, as a mean over polarisations. The first transition at that point whose mean Kane energy is 1 eV or more lies 0.57 eV higher.", "Some polarisation reaches 1 per μm at 3.66 eV, and at 4.33 eV all of them do, a spread of 0.67 eV. The first polarisation lies at 24° from a and the last along b, 90° apart.", "Up to 11 eV, the mean ε₂, smoothed by 0.1 eV, has peaks of 3.4 at 4.8 eV and 4.8 at 6.3 eV."]}, "run_times": {"this_property": ["HSE06 single point with band energies (12 atoms, 30 k-points, bands at 7 k-points): 22 s on 16 vCPUs (Intel Xeon).", "r²SCAN+rVV10 single point with independent-particle optics (12 atoms, 48 k-points, 122 bands, k·p interpolation between the k-points): 1.8 min on 4 vCPUs (Intel Xeon).", "r²SCAN+rVV10 single point with independent-particle optics (12 atoms, 48 k-points, 1 k-point for the optics, 28 empty bands): 42 s on 4 vCPUs (Intel Xeon).", "Together these used 16 vCPU-minutes."]}}